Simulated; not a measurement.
{"formula": "Mg2Rh5GaB2", "space_group": "P4/mbm", "property": "core-level shift in X-ray photoemission", "of": {"line": "B 1s", "reference": "ZrB₂, in space group 191"}, "method": {"name": "r²SCAN without spin–orbit coupling, with a core electron lifted to the Fermi level on one atom in a supercell of 60 atoms, and the valence electrons relaxed (ΔSCF). Our own script subtracts the reference crystal's result", "program": "VASP 6.6.1", "known_error": "In our tests on 43 lines of metals it missed the measured shifts by 0.3 eV on average, and Pd's and Pt's in intermetallics were about 0.6 too high."}, "notes": ["A positive shift is a higher binding energy than the reference's. The initial-state part is from the level's depth in the ground state, and the screening part is positive where the hole is screened less well than in the reference. Satellites, vibrations and surfaces are left out.", "The level's depth is from the crystal's own cell, and the screening part from two runs of the supercell with the same settings, with the hole and without. There the hole's atom is a species of its own, and the others may have softer PAW files.", "The reference was calculated at its measured structure."], "structure": {"cell": {"a": 9.333, "c": 2.91}, "sites": [["Mg", "4g", 0.1758, 0.6758, 0], ["Rh", "2c", 0, 0.5, 0.5], ["Rh", "8j", 0.0711, 0.2152, 0.5], ["Ga", "2a", 0, 0, 0], ["B", "4g", 0.3736, 0.8736, 0]], "relaxed_in": "r²SCAN", "starting_structure": "a calculated one from the Materials Cloud three-dimensional crystals database, as copied in the data set Massive Atomic Diversity"}, "values": {"binding_energy_from_the_fermi_level_eV": 188.11, "binding_energy_shift_eV": 0.21, "initial_state_part_eV": 0.49, "screening_part_eV": -0.28, "counted_from": "the Fermi level", "reference_counted_from": "the Fermi level"}, "ground_state": {"method": "r²SCAN", "program": "our DFT code", "energy_above_hull_meV_per_atom": 0, "magnetic_order": "none"}, "run_times": {"this_property": ["VASP, r²SCAN ground state with its core levels, 2 runs: 29 s (3 atoms, 8,379 k-points) and 5.4 min (20 atoms, 352 k-points) on 16 vCPUs (AMD EPYC).", "VASP, r²SCAN ΔSCF core-level binding energy from a ground state and a core-hole run, 2 runs: 7.0 min (60 atoms, 36 k-points) and 12 min (81 atoms, 48 k-points) on 16 vCPUs.", "Together these used 6.7 vCPU-hours.", "Its runs, timed or not, include those on its reference."]}}